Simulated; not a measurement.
{"formula": "CaHfWO6", "space_group": "P-31c", "property": "lattice thermal conductivity", "of": {"temperature_K": 600}, "method": {"name": "the phonons' Boltzmann equation with three-phonon, four-phonon and isotope scattering, and wave-like tunnelling between branches, on forces from r²SCAN", "program": "The DFT code, phono3py 4.13 and FourPhonon 1.3, with our own scripts for the force constants", "known_error": "In our test of r²SCAN near 300 K on 7 crystals with such strongly damped phonons, it was typically a factor of 1.4 from the measured value, and mostly too low."}, "notes": ["The crystal is taken as perfectly ordered, and any mixing of its elements on one kind of site, as in a solid solution, would usually lower the conductivity, and greatly if their masses differ widely.", "The conductivity is a mean over directions, for the perfect lattice as it is at 0 K, whether or not that survives to this temperature.", "The force constants were fitted to the forces in 78 randomly displaced supercells, with Born charges found by perturbation theory with r²SCAN.", "The strongest bonds set the cubic forces' share, which says little of a loosely held atom.", "The carriers' medians are weighted by the heat that each mode carries, and that of the free path needn't be the product of the other two. These medians follow whichever modes still carry the heat, so more scattering can raise them.", "Branches are counted from the lowest at each wavevector.", "The phonons' mesh has 405 wavevectors, and a listed mode's share of the heat is that of all its equivalent wavevectors together. The modes nearest Γ also stand for the longer waves that the mesh misses, so their shares, and those of the lowest frequencies, depend on the mesh.", "Tunnelling between branches is in the conductivity, and is left out of the shares of the heat and of the medians.", "Wavevectors q are in the reciprocal axes of the conventional cell.", "The values leave out spin–orbit coupling.", "The remaining notes are on the crystal's structure and ground state.", "In a wide-gap oxide of Ti, V, Nb, Ta, Mo or W, the gap in r²SCAN is typically 0 to 15% below the measured edge of absorption, by our tests."], "caution": "Some of these results are doubtful; see the notes after them.", "structure": {"cell": {"a": 5.313, "c": 9.839}, "sites": [["Ca", "2b", 0, 0, 0], ["Hf", "2c", "1/3", "2/3", 0.25], ["W", "2d", "2/3", "1/3", 0.25], ["O", "12i", 0.0215, 0.3786, 0.6412]], "relaxed_in": "r²SCAN", "starting_structure": "a calculated one from the Alexandria database"}, "values": {"conductivity_W_per_m_K": 2.3, "conductivity_by_axis_W_per_m_K": {"a": 2.8, "b": 2.8, "c": 1.4}, "isotopically_pure_conductivity_W_per_m_K": 2.3, "conductivity_in_100_nm_grains_W_per_m_K": 2.0, "conductivity_by_axis_within_one_100_nm_grain_W_per_m_K": {"a": 2.4, "b": 2.4, "c": 1.2}, "frequency_below_which_heat_is_carried_in_100_nm_grains_cm-1": {"50%": 77, "90%": 231}, "percent_of_heat_by_the_lowest_three_branches_in_100_nm_grains": 34, "lattice_thermal_diffusivity_mm2_per_s": 0.82, "isochoric_heat_capacity_MJ_per_m3_K": 2.86, "heat_carriers": {"median_free_path_nm": 12, "median_speed_km_per_s": 2.4, "median_lifetime_ps": 4.0, "percent_of_heat_capacity_that_carries_half_the_heat": 0.83}, "frequency_below_which_heat_is_carried_cm-1": {"50%": 57, "90%": 204}, "percent_of_heat_by_frequency_cm-1": {"0 to 50": 45, "50 to 100": 28, "100 to 150": 11, "150 to 200": 6, "200 to 250": 3, "250 to 300": 2, "300 to 350": 2, "over 350": 4}, "percent_of_heat_by_branch": {"1": 18, "2": 14, "3": 4, "4": 15, "5": 2, "6": 2, "7 to 54": 44}, "modes_that_carry_the_most_heat": [{"branch": 4, "at": "q = (1/9, 0, 0)", "equivalent_wavevectors": 6, "frequency_cm-1": 49, "speed_km_per_s": 5.9, "lifetime_ps": 12, "percent_of_heat": 11.8}, {"branch": 1, "at": "q = (1/9, 0, 1/5)", "equivalent_wavevectors": 12, "frequency_cm-1": 27, "speed_km_per_s": 2.4, "lifetime_ps": 19, "percent_of_heat": 5.1}, {"branch": 2, "at": "q = (1/9, 0, 1/5)", "equivalent_wavevectors": 12, "frequency_cm-1": 28, "speed_km_per_s": 2.8, "lifetime_ps": 12, "percent_of_heat": 4.4}, {"branch": 2, "at": "q = (1/9, 0, 0)", "equivalent_wavevectors": 6, "frequency_cm-1": 25, "speed_km_per_s": 3.0, "lifetime_ps": 12, "percent_of_heat": 2.9}, {"branch": 1, "at": "q = (1/9, 0, 0)", "equivalent_wavevectors": 6, "frequency_cm-1": 19, "speed_km_per_s": 2.2, "lifetime_ps": 20, "percent_of_heat": 2.7}, {"branch": 3, "at": "q = (0, 0, 1/5)", "equivalent_wavevectors": 2, "frequency_cm-1": 26, "speed_km_per_s": 3.7, "lifetime_ps": 23, "percent_of_heat": 2.7}, {"branch": 7, "at": "q = (1/9, 1/9, 1/5)", "equivalent_wavevectors": 6, "frequency_cm-1": 80, "speed_km_per_s": 4.8, "lifetime_ps": 5.5, "percent_of_heat": 2.3}, {"branch": 8, "at": "q = (1/9, 1/9, 0)", "equivalent_wavevectors": 6, "frequency_cm-1": 82, "speed_km_per_s": 5.2, "lifetime_ps": 4.0, "percent_of_heat": 2.2}], "heat_capacity_weighted_anharmonic_linewidth_percent_of_frequency": 6.2, "cubic_forces_at_classical_thermal_displacements_percent_of_harmonic": 20, "four_phonon_percent_of_heat_carrying_phonons_scattering": 13, "tunnelling_percent_of_conductivity": 26}, "ground_state": {"method": "r²SCAN", "program": "dft", "energy_above_hull_meV_per_atom": 106, "magnetic_order": "none"}, "notes_on_the_results": {"notes": ["The conductivity would be 12% higher without four-phonon scattering, and unchanged in the relaxation-time approximation.", "Our own correction for the longest sound waves, which phono3py's mesh samples poorly, gives 11% of the conductivity.", "The grains' walls are taken to scatter every phonon. The conductivity in grains includes 0.60 W/(m K) of tunnelling, which was calculated again with the walls' scattering added to the modes' widths. The values by axis within one grain include tunnelling.", "Tunnelling isn't calculated again for the mean values without four-phonon scattering and with one isotope of each element, but is held at 0.60 W/(m K).", "By the fitted force constants, the lowest optical mode at Γ is 44 cm⁻¹, moving the atoms mostly along c, with 68% of its kinetic energy on Hf and 31% on W; and the lowest mode of the waves that double the cell, at A, is 39 cm⁻¹, moving the atoms mostly perpendicular to c, with 38% of its kinetic energy on Hf, 38% on W and 19% on O. Under 40 cm⁻¹ the fit can be off by tens of cm⁻¹, and can hide a weak instability. A mode can be low because its atoms are heavy, so these shares needn't show which atom is held most loosely.", "At 600 K its phonons are strongly damped. Heat then also shifts their frequencies, which is left out, and can change the value by a third or more.", "A separate calculation of its harmonic spectrum, by frozen waves, found no imaginary mode at its own wavevectors."]}, "run_times": {"this_property": ["Drawing of randomly displaced supercells: 2 s on 4 vCPUs (Intel Xeon).", "r²SCAN single point, 76 runs: from 7 s (90 atoms, 3 k-points) to 86 s (90 atoms, 2×2×2 k-mesh) on 16 vCPUs, summing to 19 min.", "r²SCAN single point, 6 runs (54 atoms, 6 k-points): 23 to 31 s each on 4 vCPUs (Intel Xeon), summing to 2.9 min.", "r²SCAN DFPT permittivity and Born charges with their ground state (18 atoms, 48 k-points, further k-points of its own for the field's response): 16 s on 16 vCPUs (AMD EPYC).", "phono3py and FourPhonon, phonon Boltzmann transport with three-phonon scattering and randomly sampled four-phonon processes, after a fit of force constants to given forces (18 atoms, 405 three-phonon q-points): 3.9 min on 16 vCPUs (AMD EPYC).", "Together these used 6.5 vCPU-hours."]}}